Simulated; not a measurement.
{"series": "elimination from an adsorbed fragment, as the reaction changes (crystal: Si; face: (001)-2×1; cover of the other sites: none; top layers: with its top layer of Ge; bridging the two atoms of one dimer (Ge and Ge))", "what_changes": "the reaction", "about": "These values are gathered from the members' own records, and the series may have further members that aren't given here. A pair of members is compared in the methods that have both. The methods disagree on it if two put it in opposite orders, each by more than any stated margin, and it's otherwise too close to tell if one is within that margin. Signs are counted likewise. A percentage is null where the mean size is within the margin. Agreement between methods doesn't show that they're right.", "quantities": [{"quantity": "the barrier from the lowest earlier minimum on the surface to the saddle, in eV", "methods_and_checks": ["Plane-wave PAW DFT on slabs in the DFT code, with no zero-point terms. A learned potential proposed the structures, r²SCAN+rVV10 converged them, and any other method is a single point on those. This sort of step hasn't been checked against measurements. Where 17 of our saddles' energies from the gas were set against experiments, mostly for small molecules on silicon and metals, r²SCAN+rVV10 was off by 0.38 eV on average (70% of their mean size), and too low in 16. On the same structures the error was 0.30 eV (55%) in rev-vdW-DF2, 0.28 eV (51%) in RPBE. RPBE has no dispersion term, so can put a state that dispersion binds, as it does a large adsorbed molecule, far too high. The methods' agreement is therefore also counted without it."], "members": [{"member": "GeH₂* → Ge* + H₂(g)", "note": "Its own record lists a doubt.", "r²SCAN+rVV10": 1.09, "HSE06-D3(BJ)": 1.09, "rev-vdW-DF2": 0.9, "RPBE": 0.95}, {"member": "SiHCl* → Si* + HCl(g)", "r²SCAN+rVV10": 2.22, "HSE06-D3(BJ)": 2.21, "rev-vdW-DF2": 2.05, "RPBE": 2.1}, {"member": "SiH₂* → Si* + H₂(g)", "note": "Its own record lists a doubt.", "r²SCAN+rVV10": 1.74, "HSE06-D3(BJ)": 1.79, "rev-vdW-DF2": 1.66, "RPBE": 1.68}, {"member": "SnH₂* → Sn* + H₂(g)", "note": "Its own record lists a doubt.", "r²SCAN+rVV10": 0.84, "HSE06-D3(BJ)": 0.91, "rev-vdW-DF2": 0.77, "RPBE": 0.78}], "agreement": {"margin": 0.03, "all methods but RPBE": {"on_each_member's_sign": {"agree": 4, "disagree": 0}, "on_each_pair's_order": {"agree": 6, "disagree": 0}}, "all methods": {"on_each_member's_sign": {"agree": 4, "disagree": 0}, "on_each_pair's_order": {"agree": 6, "disagree": 0}}, "HSE06-D3(BJ) against r²SCAN+rVV10": {"on_each_member's_sign": {"agree": 4, "disagree": 0}, "on_each_pair's_order": {"agree": 6, "disagree": 0}, "mean_difference": 0.0275, "mean_absolute_difference_as_percent_of_the_mean_size": 2.2, "mean_absolute_difference_in_changes_between_members_as_percent_of_their_mean_size": 6.1}, "rev-vdW-DF2 against r²SCAN+rVV10": {"on_each_member's_sign": {"agree": 4, "disagree": 0}, "on_each_pair's_order": {"agree": 6, "disagree": 0}, "mean_difference": -0.128, "mean_absolute_difference_as_percent_of_the_mean_size": 8.7, "mean_absolute_difference_in_changes_between_members_as_percent_of_their_mean_size": 9.4}, "RPBE against r²SCAN+rVV10": {"on_each_member's_sign": {"agree": 4, "disagree": 0}, "on_each_pair's_order": {"agree": 6, "disagree": 0}, "mean_difference": -0.095, "mean_absolute_difference_as_percent_of_the_mean_size": 6.5, "mean_absolute_difference_in_changes_between_members_as_percent_of_their_mean_size": 6.3}}}, {"quantity": "the largest rise on the whole way from the reactants to the products, any desorption included, in eV", "methods_and_checks": ["Plane-wave PAW DFT on slabs in the DFT code, with no zero-point terms. A learned potential proposed the structures, r²SCAN+rVV10 converged them, and any other method is a single point on those. This sort of step hasn't been checked against measurements. Where 17 of our saddles' energies from the gas were set against experiments, mostly for small molecules on silicon and metals, r²SCAN+rVV10 was off by 0.38 eV on average (70% of their mean size), and too low in 16. On the same structures the error was 0.30 eV (55%) in rev-vdW-DF2, 0.28 eV (51%) in RPBE. RPBE has no dispersion term, so can put a state that dispersion binds, as it does a large adsorbed molecule, far too high. The methods' agreement is therefore also counted without it."], "members": [{"member": "GeH₂* → Ge* + H₂(g)", "note": "Its own record lists a doubt.", "r²SCAN+rVV10": 1.09, "HSE06-D3(BJ)": 1.09, "rev-vdW-DF2": 0.9, "RPBE": 0.95}, {"member": "SiHCl* → Si* + HCl(g)", "r²SCAN+rVV10": 2.35, "HSE06-D3(BJ)": 2.27, "rev-vdW-DF2": 2.05, "RPBE": 2.1}, {"member": "SiH₂* → Si* + H₂(g)", "note": "Its own record lists a doubt.", "r²SCAN+rVV10": 1.74, "HSE06-D3(BJ)": 1.79, "rev-vdW-DF2": 1.66, "RPBE": 1.68}, {"member": "SnH₂* → Sn* + H₂(g)", "note": "Its own record lists a doubt.", "r²SCAN+rVV10": 0.84, "HSE06-D3(BJ)": 0.91, "rev-vdW-DF2": 0.77, "RPBE": 0.78}], "agreement": {"margin": 0.03, "all methods but RPBE": {"on_each_member's_sign": {"agree": 4, "disagree": 0}, "on_each_pair's_order": {"agree": 6, "disagree": 0}}, "all methods": {"on_each_member's_sign": {"agree": 4, "disagree": 0}, "on_each_pair's_order": {"agree": 6, "disagree": 0}}, "HSE06-D3(BJ) against r²SCAN+rVV10": {"on_each_member's_sign": {"agree": 4, "disagree": 0}, "on_each_pair's_order": {"agree": 6, "disagree": 0}, "mean_difference": 0.01, "mean_absolute_difference_as_percent_of_the_mean_size": 3.3, "mean_absolute_difference_in_changes_between_members_as_percent_of_their_mean_size": 9.7}, "rev-vdW-DF2 against r²SCAN+rVV10": {"on_each_member's_sign": {"agree": 4, "disagree": 0}, "on_each_pair's_order": {"agree": 6, "disagree": 0}, "mean_difference": -0.16, "mean_absolute_difference_as_percent_of_the_mean_size": 10.6, "mean_absolute_difference_in_changes_between_members_as_percent_of_their_mean_size": 15.4}, "RPBE against r²SCAN+rVV10": {"on_each_member's_sign": {"agree": 4, "disagree": 0}, "on_each_pair's_order": {"agree": 6, "disagree": 0}, "mean_difference": -0.128, "mean_absolute_difference_as_percent_of_the_mean_size": 8.5, "mean_absolute_difference_in_changes_between_members_as_percent_of_their_mean_size": 12.5}}}, {"quantity": "the reaction energy, in eV", "methods_and_checks": ["Plane-wave PAW DFT on slabs in the DFT code, with no zero-point terms. A learned potential proposed the structures, r²SCAN+rVV10 converged them, and any other method is a single point on those. This sort of step hasn't been checked against measurements. Where 17 of our saddles' energies from the gas were set against experiments, mostly for small molecules on silicon and metals, r²SCAN+rVV10 was off by 0.38 eV on average (70% of their mean size), and too low in 16. On the same structures the error was 0.30 eV (55%) in rev-vdW-DF2, 0.28 eV (51%) in RPBE. RPBE has no dispersion term, so can put a state that dispersion binds, as it does a large adsorbed molecule, far too high. The methods' agreement is therefore also counted without it."], "members": [{"member": "GeH₂* → Ge* + H₂(g)", "note": "Its own record lists a doubt.", "r²SCAN+rVV10": 0.71, "HSE06-D3(BJ)": 0.68, "rev-vdW-DF2": 0.31, "RPBE": 0.24}, {"member": "SiHCl* → Si* + HCl(g)", "r²SCAN+rVV10": 2.35, "HSE06-D3(BJ)": 2.27, "rev-vdW-DF2": 1.99, "RPBE": 1.75}, {"member": "SiH₂* → Si* + H₂(g)", "note": "Its own record lists a doubt.", "r²SCAN+rVV10": 1.53, "HSE06-D3(BJ)": 1.57, "rev-vdW-DF2": 1.24, "RPBE": 1.16}, {"member": "SnH₂* → Sn* + H₂(g)", "note": "Its own record lists a doubt.", "r²SCAN+rVV10": -0.06, "HSE06-D3(BJ)": 0.17, "rev-vdW-DF2": -0.35, "RPBE": -0.38}], "agreement": {"margin": 0.03, "all methods but RPBE": {"on_each_member's_sign": {"agree": 3, "disagree": 1}, "on_each_pair's_order": {"agree": 6, "disagree": 0}}, "all methods": {"on_each_member's_sign": {"agree": 3, "disagree": 1}, "on_each_pair's_order": {"agree": 6, "disagree": 0}}, "HSE06-D3(BJ) against r²SCAN+rVV10": {"on_each_member's_sign": {"agree": 3, "disagree": 1}, "on_each_pair's_order": {"agree": 6, "disagree": 0}, "mean_difference": 0.04, "mean_absolute_difference_as_percent_of_the_mean_size": 8.2, "mean_absolute_difference_in_changes_between_members_as_percent_of_their_mean_size": 12.4}, "rev-vdW-DF2 against r²SCAN+rVV10": {"on_each_member's_sign": {"agree": 4, "disagree": 0}, "on_each_pair's_order": {"agree": 6, "disagree": 0}, "mean_difference": -0.335, "mean_absolute_difference_as_percent_of_the_mean_size": 28.8, "mean_absolute_difference_in_changes_between_members_as_percent_of_their_mean_size": 5.0}, "RPBE against r²SCAN+rVV10": {"on_each_member's_sign": {"agree": 4, "disagree": 0}, "on_each_pair's_order": {"agree": 6, "disagree": 0}, "mean_difference": -0.44, "mean_absolute_difference_as_percent_of_the_mean_size": 37.8, "mean_absolute_difference_in_changes_between_members_as_percent_of_their_mean_size": 11.7}}}]}